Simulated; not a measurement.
{"formula": "MgSnP", "space_group": "C2/m", "property": "relaxed structure and formation energy", "method": {"name": "r²SCAN+rVV10", "program": "dft"}, "notes": ["The values with spin–orbit coupling rest on a further run, with no atom moved. All the others leave it out.", "The hull is built from a list of measured and predicted phases of these elements, in the same method. Most of those were relaxed by a learned potential and then loosely by DFT, which in a few left the potential's cell as it was."], "caution": "Some of these results are doubtful; see the notes after them.", "values": {"formation_energy_eV_per_atom": -0.377, "energy_above_hull_meV_per_atom": 96, "cohesive_energy_eV_per_atom": 3.32, "band_gap_eV": 0.0, "states_at_fermi_level_per_eV_per_atom": 0.002, "unenhanced_sommerfeld_coefficient_mJ_per_K2_per_mol_of_atoms": 0.005, "density_g_per_cm3": 3.69, "volume_Å3_per_atom": 26.08, "magnetic_order": "none", "formation_energy_with_spin_orbit_eV_per_atom": -0.376, "band_gap_with_spin_orbit_eV": 0.0, "states_at_fermi_level_with_spin_orbit_per_eV_per_atom": 0.0, "dimensions_of_bonding": 3, "is_polar": false, "nearest_neighbours_Å": {"Sn–P": 2.51, "Mg–P": 2.59}, "neighbours": {"Mg": "4 P (1 at 2.59, 2 at 2.60 and 1 at 2.69 Å) [MgP₄, with angles of 95, 101 and 118°]", "Sn": "1 P at 2.51 Å and 3 Sn (2 at 2.77 and 1 at 2.78 Å)", "P": "1 Sn at 2.51 Å and 4 Mg (1 at 2.59, 2 at 2.60 and 1 at 2.69 Å) [PSnMg₄ trigonal bipyramid]"}, "shortest_distances_of_other_pairs_Å": {"Mg–Mg": 3.37, "Mg–Sn": 3.84}, "lowest_mixture_of_other_formulas": [{"formula": "Mg3P2", "space_group": "Ia-3", "share_of_atoms": 0.417, "formation_energy_eV_per_atom": -0.811, "structure_is_from": "the Materials Project"}, {"formula": "MgSnP2", "space_group": "I-42d", "share_of_atoms": 0.333, "formation_energy_eV_per_atom": -0.405, "structure_is_from": "the Materials Project"}, {"formula": "Sn", "share_of_atoms": 0.25}], "energy_above_that_mixture_meV_per_atom": 96}, "structure": {"cell": {"a": 7.697, "b": 4.456, "c": 9.462, "beta": 105.35}, "sites": [["Mg", "4i", 0.1385, 0, 0.375], ["Sn", "4i", 0.3143, 0, 0.9431], ["P", "4i", 0.2083, 0, 0.6686]], "relaxed_in": "r²SCAN+rVV10", "before_relaxation": {"source": "a calculated one from the Alexandria database", "space_group": "C2/m", "cell": {"a": 7.757, "b": 4.509, "c": 9.532, "beta": 105.45}, "sites": [["Mg", "4i", 0.1541, 0, 0.3747], ["Sn", "4i", 0.3131, 0, 0.9414], ["P", "4i", 0.192, 0, 0.6662]]}}, "notes_on_the_results": {"notes": ["DFT reaches this structure both by itself and after a learned potential has taken the relaxation's first steps. No distortion of lower symmetry was looked for, except any that an order of spins or orbitals brings, so the crystal may be unstable against one.", "The states at the Fermi level are averaged over about 0.1 eV. The mesh of k-points doesn't resolve so few, so they and the Sommerfeld coefficient are only rough.", "Through its 4 P, Mg shares edges with 3 Mg, and corners with 6 Mg (Mg–P–Mg 118°). That count leaves out Sn.", "The formation energy is relative to hcp Mg, grey Sn and black P (measured enthalpies usually start from red P or else from white P, which lies higher).", "Another structure of this formula, one built by analogy with a form of SrSnP, in space group P4/nmm, lies 54 meV per atom above the crystal.", "No moments survive from a start with parallel spins.", "Any gap is under 0.05 eV, as the valence and conduction bands touch or nearly do. They are at most 0.02 eV apart.", "With spin–orbit coupling it has no gap, as the valence and conduction bands touch.", "Its bands, in r²SCAN+rVV10, touch or overlap only slightly, and that functional can close a real gap."], "on_the_method": {"known_error": "On compounds with a large volume per atom in our tests, it missed measured formation enthalpies by 0.06 eV per atom and volumes by 1.7% on average. Its competing phases and elements may have used any of our builds. Put on one zero, their energies agreed within 0.13 meV per atom in nine of ten, but about one magnetic run in fifty ended in another state."}}, "run_times": {"relaxation_and_ground_state": ["The learned potential PET-MAD, first guess at the structure, which DFT may not use (6 atoms): 11 s on 4 vCPUs (Intel Xeon).", "r²SCAN+rVV10 single point, 5 runs (6 atoms): from 5 s (72 k-points, light settings) to 11 s (300 k-points) on 4 vCPUs (AMD EPYC), summing to 42 s.", "r²SCAN+rVV10 relaxation (6 atoms, 144 k-points, 5 steps): 6 s on 16 vCPUs (AMD EPYC).", "r²SCAN+rVV10 relaxation (6 atoms, 64 k-points, 5 steps): 10 s on 4 vCPUs (AMD EPYC).", "r²SCAN+rVV10 single point with band energies, 2 runs (6 atoms, 144 k-points): 8 s (bands at 220 k-points) and 22 s (bands at 1,421 k-points) on 16 vCPUs (AMD EPYC).", "r²SCAN+rVV10 single point with band energies (6 atoms, 144 k-points, bands at 5 k-points): 7 s on 4 vCPUs (AMD EPYC).", "r²SCAN+rVV10 single point with density of states (6 atoms, 144 k-points, 1,152-point k-mesh for the density of states): 9 s on 16 vCPUs (AMD EPYC).", "r²SCAN+rVV10+SOC single point with density of states (6 atoms, 144 k-points, 1,152-point k-mesh for the density of states): 66 s on 16 vCPUs (AMD EPYC).", "r²SCAN+rVV10+SOC single point with band energies, 2 runs (6 atoms, 144 k-points): 9 s (bands at 8 k-points) and 17 s (with a search for the band edges over many further k-points) on 16 vCPUs (AMD EPYC).", "Together these used 41 vCPU-minutes."]}}